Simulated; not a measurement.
{"formula": "Ga2Te5", "space_group": "I4/m", "property": "point defect", "of": {"defect": "Ga vacancy"}, "method": {"name": "HSE06 supercell at one k-point, with the atoms held where r²SCAN+rVV10 left them after a search in PBEsol, and corrected for its size", "program": "VASP 6.6.1, with our DFT code for the band gap and the permittivities, and pydefect 0.10.1 for the correction", "known_error": "This sort of defect wasn't checked systematically, but donors' levels deeper than 0.1 eV were 0.3 eV from measured ones on average, and anion vacancies' 0.5 eV."}, "notes": ["Charges from +3 to −3 were calculated, in a supercell of 56 atoms whose images lie 13.2 Å apart. There, at one mean-value k-point, away from Γ, VASP relaxed 24 defect structures with PBEsol, and then, with r²SCAN+rVV10, the best at each charge that the defect held. A relaxation stops, often at its first step in the second functional, once it is predicted to gain under 4 meV more in the first or 8 meV in the second, and that gain is counted. One that runs out of steps may have up to 50 meV left. The size correction (after Kumagai and Oba) uses a static permittivity of 13 to 27 by axis.", "The remaining notes are on the crystal's structure and ground state.", "Without spin–orbit coupling, a narrow gap in r²SCAN+rVV10 of a compound of Sb, Te, Hg or Tl can be too wide as well as too narrow."], "caution": "Some of these results are doubtful; see the notes after them.", "values": {"host_band_gap_eV": 1.51, "stable_charges": null, "transition_levels": [{"charges": "+1/-1", "above_valence_band_eV": null, "below_conduction_band_eV": null}, {"charges": "-1/-3", "above_valence_band_eV": null, "below_conduction_band_eV": null}]}, "structure": {"cell": {"a": 8.004, "c": 6.862}, "sites": [["Ga", "4d", 0, 0.5, 0.25], ["Te", "2a", 0, 0, 0], ["Te", "8h", 0.1855, 0.3303, 0]], "relaxed_in": "r²SCAN+rVV10", "starting_structure": "a calculated one from the Materials Project"}, "ground_state": {"method": "r²SCAN+rVV10", "program": "our DFT code", "energy_above_hull_meV_per_atom": 0, "magnetic_order": "none"}, "notes_on_the_results": {"notes": ["VASP then ran HSE06 on three of the defect's structures and on the perfect cell, with the atoms held. Those are the states that were stable in r²SCAN or might become so, and the hybrid hasn't tested any other charge. The valence-band top is the perfect cell's highest level, moved by r²SCAN's step from its k-point to the true top, and the gap of 1.5 eV is HSE06's by our DFT code. These values leave out spin–orbit coupling, which narrows the ground state's gap by 0.05 eV.", "As the Fermi level rises through the gap, the defect's charge seems to go from +1 to −1, then −3. (+1/−1) isn't settled: at a charge of 0, the search for a trapped hole found only one that is spread over many atoms, whose depth this method can't give. Whatever that state's energy, the charges +1 and −1 cross 0.38 eV above the valence-band top and 1.13 eV below the conduction-band bottom, so the acceptor level is at least that deep. The charge of +1 may not be stable at all, since the state at a charge of 0 may lie lower. (−1/−3) isn't settled: at a charge of −2, its hole might trap itself in so polar a crystal, and no distortion that would trap it was calculated. Whatever that state's energy, the charges −1 and −3 cross 0.54 eV above the valence-band top and 0.98 eV below the conduction-band bottom. The charge of −1 may not be stable at all, since the state at a charge of −2 may lie lower.", "Counting from the valence-band top, the study from r²SCAN+rVV10's energies, in the same gap, has (+1/−1) unsettled at 0.33 eV; (−1/−3) unsettled at 0.50 eV. Not all of that study's levels are settled.", "At a charge of +1, its 4 nearest Te (at first 2.64 Å away) move about 0.45 Å inwards. At a charge of −1, its 4 nearest Te (at first 2.64 Å away) move by up to 0.1 Å outwards and 0.6 Å inwards. At a charge of −3, its 4 nearest Te (at first 2.64 Å away) move about 0.1 Å outwards.", "The study in r²SCAN has these doubts, which the hybrid hasn't tested. Two or more of the vacancy's holes can bond the anions around it in many ways, and the search began from few of those. In our tests on cations' vacancies a wider one lowered some states by over 1 eV, and changed the stable charges of 25 of 38, mostly by adding a positive one low in the gap. So at the charges that hold that many holes the energy may be too high, and a stable charge or a level may be missing or wrong.", "The remaining notes are on the crystal's structure and ground state.", "Only estimates put some other structures of this formula higher, so one may still be lower. They rest on stored DFT results in our DFT code's r²SCAN, shifted by a fit to the scale of our DFT code's r²SCAN+rVV10. Only the shift depends on structures that a learned potential relaxed."]}, "run_times": {"this_property": ["Our DFT code, r²SCAN single point, 2 runs (7 atoms): 4 s (45 k-points) and 6 s (192 k-points) on 4 vCPUs (AMD EPYC).", "Our DFT code, r²SCAN single point with band energies, 3 runs (7 atoms): from 6 s (45 k-points, bands at 30 k-points) to 7 s (108 k-points, bands at 4 k-points) on 4 vCPUs (AMD EPYC), summing to 20 s.", "Our DFT code, HSE06 single point with band energies (7 atoms, 4×4×4 k-mesh, bands at 3 k-points): 37 s on 16 vCPUs (AMD EPYC).", "Our DFT code, r²SCAN DFPT Γ-point phonons, permittivity and Born charges with their ground state (7 atoms, 96 k-points, 7×7×7 k-mesh for the density and further k-points of its own for the field's response): 48 s on 16 vCPUs (AMD EPYC).", "pydefect, finite-size charge corrections, 29 runs: 2 to 3 s each on 4 vCPUs (AMD EPYC), summing to 64 s.", "Its runs, timed or not, include those on the perfect crystal, and the semilocal search for the defect's structures."]}}